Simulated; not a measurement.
{"film": "amorphous In–Ga–Zn oxide (In:Ga:Zn = 3:1:1)", "defect": "two H in an oxygen vacancy", "method": "Plane-wave PAW DFT in VASP 6.6.1, with the potentials In_d, Ga_d_GW, Zn, O and H, at 450 eV, in a periodic amorphous cell of about 72 metal atoms, made self-consistent at the one k-point (¼, ¼, ¼). Each run begins with a rough one in PBEsol, which in a charged cell gives a BRMIX warning, as it starts from neutral atoms. Every run is a single point at a structure that r²SCAN relaxed in our DFT code, in a cell that a learned potential had quenched. A defect's structure is a minimum from a search about one site. It needn't be the lowest there, nor its charge the stable one. The cell has one defect for about 100 O, and a uniform background cancels any charge. Its O are matched to the perfect film's by the least movement, which also names any vacant site, and a distance from the defect is from the nearest of that site and its H. r²SCAN and LAK are meta-GGAs, and HSE06 is a screened hybrid. A shift is a core electron's binding energy, as XPS sees it, less its element's mean in the perfect cell. An initial-state shift has no hole, and is that of the depth of r²SCAN's 1s level, for the metals too. A shift with the hole comes from the cost in total energy of taking an electron from one atom's O 1s, In 3d, Ga 2p or Zn 2p shell and out of the cell, while the valence electrons relax, without spin, and the atoms and the other core electrons are held. That cost less the 1s level's depth is set against its mean over eight O, or two atoms of that metal, drawn at random from the perfect cell, and the difference is added to the initial-state shift. A defect's cell is aligned with the perfect one on the levels of the half of the atoms that lie furthest from the defect. The atoms described are any hydroxyl's O, the nearest metal to any H on metal and, where electrons are trapped, the nearby metal or pair of metals whose spheres gain most s electrons in r²SCAN. Beside an H, those must also match the metals that hold the electrons in our DFT code. If that leaves no O or no metal, the most changed one is added, which is that within 4 Å whose 1s level the defect moves most, up or down. In, Ga and Zn count as bonded to O within 2.65, 2.35 and 2.5 Å, and to H within 2.45, 2.2 and 2.25, and H to O within 1.3.", "film's_making": "The film is modelled by 8 cubic, periodic and stoichiometric cells of 168 atoms, with no surface and no hydrogen of their own. A learned potential cooled each from a melt, at 10 K/ps from 1,900 to 700 K, at no pressure. r²SCAN relaxed the cells to zero pressure, though a cube keeps a shear stress of about 1 GPa, and aged them: it put a vacancy (neutral, and +2) or a proton at each O, or a hydride beside each metal atom, relaxed, undid that and relaxed again, and kept any form that was over 0.04 eV lower with no O–O or metal–metal bond. A wider search can still find lower ones. A sputtered or ALD film isn't made so, and its structure may differ.", "known_errors": "An initial-state shift can have the wrong sign beside a defect: in our first 450 or so defects, r²SCAN's hole added 0.4 to 1.0 eV at a hydroxyl, and took 0.3 to 1.0 eV from a metal with trapped electrons, 0.2 ± 0.1 from a hydride's metal and 0.1 ± 0.2 from an O beside a vacancy. Beside a charged defect that was alone, with no free carriers, the shifts would be roughly 0.2 eV higher for each positive charge and lower for each negative one, which can be 100% of them, and that isn't added. The few drawn atoms leave the zero of the shifts with a hole unsure by about 0.04 eV, or 8% of a shift of 0.5 eV. In five defects' cells, a cutoff of 600 eV or four k-points moved r²SCAN's shifts by at most 0.01 eV, or 2% of their mean size. Between gases, such shifts were within about 5% of those of PySCF with all electrons, though each metal had only two or three gases. No larger cell was tried, and no second code has repeated a film.", "lab_check": "Against hydroxyls' measured O 1s shifts in eight crystalline hydroxides and oxyhydroxides, r²SCAN's were 14% (0.16 eV) off on average, mostly too small, which passes our bar of 25%. LAK's and HSE06's were 12% off. In amorphous InGaZnO₄, ZnGa₂O₄ and ZnAl₂O₄, seven separations of O 1s from a metal's line, less the same in that metal's own oxide, were 92% (0.23 eV) off in r²SCAN, which misses that bar, though the sources themselves scatter by 0.1 to 0.3 eV. The shifts of metal–metal bonds in GaSe and InSe had the right sign and were 33% too small, but are too few for a test. No shift at a vacancy or a hydride was checked.", "series": "XPS shifts: pairs of H in oxygen vacancies in amorphous In–Ga–Zn oxide (In:Ga:Zn = 3:1:1)", "cell": {"name": "cell 5, site 107", "atoms_with_no_defect": "In42 Ga14 Zn14 O98", "side_Å": 13.07, "film's_density_g/cm³": 6.27}, "charge": "0", "hydrogen_is": "two H on metals", "metals_about_the_vacant_site_in_the_perfect_film": "In3Zn", "atoms_within_4_Å_of_the_defect_or_described_below,_by_their_numbers_in_this_cell,_xyz_in_Å": "the vacant site: -0.24 0.82 -0.53; H 167: 0.00 0.00 0.00; H 168: -1.18 1.62 -1.12; Zn 59: -0.23 2.98 -1.36; In 31: -1.13 0.81 1.32; In 24: -1.72 -0.17 -1.62; In 5: 1.69 -0.75 -0.94; O 74: -1.73 1.14 -3.49; O 96: 1.86 -1.34 1.11; O 77: 0.24 -0.77 -2.52; O 93: -1.69 2.84 1.15; O 95: -2.91 0.13 0.19; O 110: -1.70 4.02 -2.25; O 92: -0.80 -1.40 2.21; O 104: 0.72 1.41 2.30; O 137: -1.41 -2.26 -0.84; O 127: 1.10 2.40 -2.69; Zn 68: 2.00 1.99 0.93; Zn 57: -0.51 -2.81 0.86; O 88: 2.77 1.15 -0.63; In 4: -3.09 2.77 -3.19; O 126: 0.90 3.61 0.18; In 19: 0.31 0.78 -4.07; In 17: 1.14 -1.58 3.10; Zn 65: -3.21 -1.73 0.51; O 130: -4.72 2.62 -1.64; O 87: -3.31 -0.93 -2.77; O 120: 1.71 -3.09 -1.66; Ga 52: -3.24 3.83 1.38; In 34: -0.13 -2.93 -2.60; O 83: -2.08 0.70 3.29; In 15: -4.88 1.15 0.33", "atoms": [{"line": "O 1s of atom 120", "is": "the most changed O within 4 Å", "neighbours_(and_how_many_O_each_metal_has)": "In at 2.08 Å (5 O), In at 2.22 Å (6 O), In at 2.44 Å (5 O), In at 2.52 Å (5 O)", "from_the_defect_Å": 3.9, "in_the_perfect_film": "In at 2.08 Å (5 O), In at 2.12 Å (6 O), In at 2.26 Å (5 O)", "moved_from_there_Å": 0.39, "initial-state_shift_in_r²SCAN_eV": -0.2, "of_which_the_change_from_the_perfect_film_eV": 0.37, "shift_with_the_hole_eV": {"r²SCAN": -0.58, "LAK": -0.58, "HSE06": -0.59}}, {"line": "In 3d of atom 31", "is": "the nearest metal to an H on metal", "neighbours": "O at 2.12, 2.17, 2.19, 2.21 and 2.40 Å; H at 1.91 Å; nearest metal In at 3.12 Å", "from_the_defect_Å": 1.91, "in_the_perfect_film": "O at 2.12, 2.12, 2.18, 2.20, 2.23 and 2.34 Å; nearest metal In at 3.14 Å", "moved_from_there_Å": 0.08, "initial-state_shift_in_r²SCAN_eV": 0.18, "of_which_the_change_from_the_perfect_film_eV": 0.28, "shift_with_the_hole_eV": {"r²SCAN": 0.0, "LAK": 0.02, "HSE06": -0.01}}, {"line": "Zn 2p of atom 59", "is": "the nearest metal to an H on metal", "neighbours": "O at 1.97, 2.00 and 2.01 Å; H at 1.67 Å; nearest metal Zn at 3.29 Å", "from_the_defect_Å": 1.67, "in_the_perfect_film": "O at 2.00, 2.01, 2.02 and 2.07 Å; nearest metal Zn at 3.22 Å", "moved_from_there_Å": 0.27, "initial-state_shift_in_r²SCAN_eV": 0.25, "of_which_the_change_from_the_perfect_film_eV": 0.27, "shift_with_the_hole_eV": {"r²SCAN": -0.03, "LAK": -0.06, "HSE06": -0.04}}], "other_atoms_within_4_Å": {"columns": "the atom (and its neighbours), its distance from the defect in Å, its initial-state shift in r²SCAN, and the change in that from the perfect film, in eV", "rows": ["In 24 (5 O and 2 H, was 6 O) 1.94 0.35 0.30", "In 5 (5 O and 1 H, was 5 O) 2.08 0.41 0.10", "O 74 (In3Ga) 2.49 0.18 -0.13", "O 96 (In2Ga) 2.55 -0.18 -0.16", "O 77 (In4) 2.59 0.60 0.31", "O 93 (In2Ga) 2.63 -0.45 -0.11", "O 95 (In3Zn) 2.63 0.49 -0.03", "O 110 (In2Zn) 2.70 0.23 -0.10", "O 92 (In2GaZn) 2.74 0.12 -0.10", "O 104 (In2Zn) 2.79 -0.01 -0.07", "O 137 (In3Zn2, was In3Zn) 2.79 0.24 0.08", "O 127 (In2Zn2) 2.88 -0.12 -0.04", "Zn 68 (4 O) 2.92 0.10 -0.04", "Zn 57 (4 O) 2.98 0.16 0.15", "O 88 (In3Zn) 3.03 -0.09 0.05", "In 4 (5 O) 3.04 0.31 -0.09", "O 126 (In2Zn2) 3.10 0.41 0.06", "In 19 (6 O) 3.41 -0.20 0.02", "In 17 (5 O) 3.66 0.32 -0.06", "Zn 65 (4 O, was 3 O) 3.68 0.32 -0.32", "O 130 (In3Zn) 3.71 0.30 -0.06", "O 87 (In2Ga) 3.72 -0.39 0.05", "Ga 52 (4 O) 3.91 -0.32 -0.05", "In 34 (5 O) 3.92 0.49 0.27", "O 83 (In3Ga) 3.96 0.44 -0.07", "In 15 (6 O) 4.00 0.11 0.01"]}, "initial-state_shifts_in_r²SCAN_of_the_cell's_97_O": {"mean_change_from_the_perfect_film_of_the_16_within_4_Å_eV": 0.0, "greatest_eV": {"here": 0.73, "at_the_same_sites_in_the_perfect_film": 0.72}, "number_over_+0.8_eV": {"here": 0, "at_the_same_sites_in_the_perfect_film": 0}}, "mean_seconds_for_one_hole_on_16_vCPUs,_with_the_last_two_starting_from_r²SCAN's_orbitals": {"the start in PBEsol": 255, "r²SCAN": 391, "LAK": 536, "HSE06": 2444}, "run_times": ["r²SCAN ground state, with core levels and field gradients, in VASP, 2 runs (168 to 169 atoms): 855 to 1,169 s each on 16 vCPUs (AMD EPYC).", "single points with a core hole in r²SCAN, then LAK, then HSE06, in VASP, 3 runs (169 atoms): 3,306 to 4,161 s each on 16 vCPUs (AMD EPYC, Intel Xeon).", "LAK ground state, with core levels and field gradients, in VASP (169 atoms): 480 s on 16 vCPUs (AMD EPYC).", "HSE06 ground state, with core levels and field gradients, in VASP (169 atoms): 2,930 s on 16 vCPUs (Intel Xeon)."]}